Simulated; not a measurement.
{"series": "Core levels of the products of the adsorption of SiHCl3 on the close-packed faces of bare metals", "what_changes": "the metal", "about": "These values are gathered from the members' own records, and the series may have further members that aren't given here. A pair of members is compared in the methods that have both. The methods disagree on it if two put it in opposite orders, each by more than any stated margin, and it's otherwise too close to tell if one is within that margin. Signs are counted likewise. A percentage is null where the mean size is within the margin. Agreement between methods doesn't show that they're right.", "quantities": [{"quantity": "Si 2p3/2 binding energy from the Fermi level, in eV", "methods_and_checks": ["Plane-wave PAW DFT in VASP 6.6.1, as the difference of total energies with and without a core hole, corrected on a surface for the hole's periodic images. Each functional takes the same structure, which r²SCAN+rVV10 in our DFT code relaxed, mostly from a learned potential's proposal. Each element's binding energies are tied to one measured line, so the functionals' agreement on their size shows little, and it's their changes between members that test them. The runs have a frozen core, and on our test molecules r²SCAN's 2p shifts of Al, Si, P and S were on average 6 to 7% larger than all-electron PySCF's, by up to 0.6 eV, and some metals' were off by as large a share or more. A small shift whose initial- and final-state parts nearly cancel can be off by a larger one. A member with unlike atoms of an element gives the sort that its note names. Unless the quantity names an element, that atom can be of another element from one member to the next, as the one that binds comes first. Outside metals each face has its own zero, its vacuum level, so a change of binding energy between faces includes that of their potentials, and spectra wouldn't show it as it stands. Members can differ in their site and coverage, and their own records have the known errors."], "members": [{"member": "bare Al(111)", "note": "2p3/2 of Si in Cl2HSi, bonded to H and 2 Cl, and to Al of the surface; its sort is unchecked against measurements", "r²SCAN": 101.06, "RPBE": 101.01, "PBEsol": 101.06}, {"member": "bare Co(0001)", "note": "2p3/2 of Si in Cl2Si, bonded to 2 Cl, and to 3 Co of the surface; its sort is unchecked against measurements", "r²SCAN": 100.36, "RPBE": 100.36, "PBEsol": 100.44}, {"member": "bare Cu(111)", "note": "2p3/2 of Si in Cl2HSi, bonded to H and 2 Cl, and to 3 Cu of the surface; its sort is unchecked against measurements", "r²SCAN": 100.83, "RPBE": 100.8, "PBEsol": 100.83}, {"member": "bare Mo(110)", "note": "2p3/2 of Si in SiH, bonded to H, and to 4 Mo of the surface; its sort is unchecked against measurements", "r²SCAN": 98.67, "RPBE": 98.79, "PBEsol": 98.91}, {"member": "bare Ru(0001)", "note": "2p3/2 of Si in Cl2Si, bonded to 2 Cl, and to 3 Ru of the surface; its sort is unchecked against measurements", "r²SCAN": 100.14, "RPBE": 100.14, "PBEsol": 100.22}, {"member": "bare Rh(111)", "note": "2p3/2 of Si in Cl2Si, bonded to 2 Cl, and to 3 Rh of the surface; its sort is unchecked against measurements", "r²SCAN": 100.35, "RPBE": 100.35, "PBEsol": 100.42}, {"member": "bare Pd(111)", "note": "2p3/2 of Si in Cl3Si, bonded to 3 Cl, and to 3 Pd of the surface; its sort is unchecked against measurements", "r²SCAN": 101.07, "RPBE": 101.04, "PBEsol": 101.05}, {"member": "bare Ta(110)", "note": "2p3/2 of Si in ClSi, bonded to Cl, and to 4 Ta of the surface; its sort is unchecked against measurements", "r²SCAN": 98.88, "RPBE": 98.98, "PBEsol": 99.12}, {"member": "bare W(110)", "note": "2p3/2 of Si in Cl2HSi, bonded to H and 2 Cl, and to 4 W of the surface; its sort is unchecked against measurements", "r²SCAN": 100.57, "RPBE": 100.56, "PBEsol": 100.61}, {"member": "bare Ir(111)", "note": "2p3/2 of Si in Cl2Si, bonded to 2 Cl, and to 3 Ir of the surface; its sort is unchecked against measurements", "r²SCAN": 100.78, "RPBE": 100.74, "PBEsol": 100.79}, {"member": "bare Pt(111)", "note": "2p3/2 of Si in Cl3Si, bonded to 3 Cl, and to Pt of the surface; its sort is unchecked against measurements", "r²SCAN": 101.44, "RPBE": 101.36, "PBEsol": 101.35}], "agreement": {"margin": 0.1, "all methods": {"on_each_member's_sign": {"agree": 11, "disagree": 0}, "on_each_pair's_order": {"agree": 52, "disagree": 0, "too_close_to_tell": 3}}, "RPBE against r²SCAN": {"on_each_member's_sign": {"agree": 11, "disagree": 0}, "on_each_pair's_order": {"agree": 52, "disagree": 0, "too_close_to_tell": 3}, "mean_difference": -0.00182, "mean_absolute_difference_as_percent_of_the_mean_size": 0.0, "mean_absolute_difference_in_changes_between_members_as_percent_of_their_mean_size": 6.8}, "PBEsol against r²SCAN": {"on_each_member's_sign": {"agree": 11, "disagree": 0}, "on_each_pair's_order": {"agree": 52, "disagree": 0, "too_close_to_tell": 3}, "mean_difference": 0.0591, "mean_absolute_difference_as_percent_of_the_mean_size": 0.1, "mean_absolute_difference_in_changes_between_members_as_percent_of_their_mean_size": 11.8}}}, {"quantity": "shift from free SiHCl3's Si bonded to H and 3 Cl, in eV", "methods_and_checks": ["Plane-wave PAW DFT in VASP 6.6.1, as the difference of total energies with and without a core hole, corrected on a surface for the hole's periodic images. Each functional takes the same structure, which r²SCAN+rVV10 in our DFT code relaxed, mostly from a learned potential's proposal. Each element's binding energies are tied to one measured line, so the functionals' agreement on their size shows little, and it's their changes between members that test them. The runs have a frozen core, and on our test molecules r²SCAN's 2p shifts of Al, Si, P and S were on average 6 to 7% larger than all-electron PySCF's, by up to 0.6 eV, and some metals' were off by as large a share or more. A small shift whose initial- and final-state parts nearly cancel can be off by a larger one. A member with unlike atoms of an element gives the sort that its note names. Unless the quantity names an element, that atom can be of another element from one member to the next, as the one that binds comes first. Outside metals each face has its own zero, its vacuum level, so a change of binding energy between faces includes that of their potentials, and spectra wouldn't show it as it stands. Members can differ in their site and coverage, and their own records have the known errors."], "members": [{"member": "bare Al(111)", "note": "2p3/2 of Si in Cl2HSi, bonded to H and 2 Cl, and to Al of the surface; counted from free SiHCl3's Si bonded to H and 3 Cl; its sort is unchecked against measurements", "r²SCAN": -4.42, "RPBE": -4.34, "PBEsol": -4.22}, {"member": "bare Co(0001)", "note": "2p3/2 of Si in Cl2Si, bonded to 2 Cl, and to 3 Co of the surface; counted from free SiHCl3's Si bonded to H and 3 Cl; its sort is unchecked against measurements", "r²SCAN": -4.17, "RPBE": -4.18, "PBEsol": -3.84}, {"member": "bare Cu(111)", "note": "2p3/2 of Si in Cl2HSi, bonded to H and 2 Cl, and to 3 Cu of the surface; counted from free SiHCl3's Si bonded to H and 3 Cl; its sort is unchecked against measurements", "r²SCAN": -3.86, "RPBE": -3.91, "PBEsol": -3.63}, {"member": "bare Mo(110)", "note": "2p3/2 of Si in SiH, bonded to H, and to 4 Mo of the surface; counted from free SiHCl3's Si bonded to H and 3 Cl; its sort is unchecked against measurements", "r²SCAN": -6.24, "RPBE": -6.09, "PBEsol": -5.73}, {"member": "bare Ru(0001)", "note": "2p3/2 of Si in Cl2Si, bonded to 2 Cl, and to 3 Ru of the surface; counted from free SiHCl3's Si bonded to H and 3 Cl; its sort is unchecked against measurements", "r²SCAN": -4.36, "RPBE": -4.31, "PBEsol": -3.99}, {"member": "bare Rh(111)", "note": "2p3/2 of Si in Cl2Si, bonded to 2 Cl, and to 3 Rh of the surface; counted from free SiHCl3's Si bonded to H and 3 Cl; its sort is unchecked against measurements", "r²SCAN": -4.05, "RPBE": -4.0, "PBEsol": -3.67}, {"member": "bare Pd(111)", "note": "2p3/2 of Si in Cl3Si, bonded to 3 Cl, and to 3 Pd of the surface; counted from free SiHCl3's Si bonded to H and 3 Cl; its sort is unchecked against measurements", "r²SCAN": -3.2, "RPBE": -3.2, "PBEsol": -2.94}, {"member": "bare Ta(110)", "note": "2p3/2 of Si in ClSi, bonded to Cl, and to 4 Ta of the surface; counted from free SiHCl3's Si bonded to H and 3 Cl; its sort is unchecked against measurements", "r²SCAN": -5.77, "RPBE": -5.68, "PBEsol": -5.38}, {"member": "bare W(110)", "note": "2p3/2 of Si in Cl2HSi, bonded to H and 2 Cl, and to 4 W of the surface; counted from free SiHCl3's Si bonded to H and 3 Cl; its sort is unchecked against measurements", "r²SCAN": -4.06, "RPBE": -4.08, "PBEsol": -3.85}, {"member": "bare Ir(111)", "note": "2p3/2 of Si in Cl2Si, bonded to 2 Cl, and to 3 Ir of the surface; counted from free SiHCl3's Si bonded to H and 3 Cl; its sort is unchecked against measurements", "r²SCAN": -3.2, "RPBE": -3.23, "PBEsol": -2.95}, {"member": "bare Pt(111)", "note": "2p3/2 of Si in Cl3Si, bonded to 3 Cl, and to Pt of the surface; counted from free SiHCl3's Si bonded to H and 3 Cl; its sort is unchecked against measurements", "r²SCAN": -2.32, "RPBE": -2.43, "PBEsol": -2.19}], "agreement": {"margin": 0.1, "all methods": {"on_each_member's_sign": {"agree": 11, "disagree": 0}, "on_each_pair's_order": {"agree": 50, "disagree": 0, "too_close_to_tell": 5}}, "RPBE against r²SCAN": {"on_each_member's_sign": {"agree": 11, "disagree": 0}, "on_each_pair's_order": {"agree": 50, "disagree": 0, "too_close_to_tell": 5}, "mean_difference": 0.0182, "mean_absolute_difference_as_percent_of_the_mean_size": 1.4, "mean_absolute_difference_in_changes_between_members_as_percent_of_their_mean_size": 6.9}, "PBEsol against r²SCAN": {"on_each_member's_sign": {"agree": 11, "disagree": 0}, "on_each_pair's_order": {"agree": 50, "disagree": 0, "too_close_to_tell": 5}, "mean_difference": 0.296, "mean_absolute_difference_as_percent_of_the_mean_size": 7.1, "mean_absolute_difference_in_changes_between_members_as_percent_of_their_mean_size": 10.2}}}, {"quantity": "Cl 2p3/2 binding energy from the Fermi level, in eV", "methods_and_checks": ["Plane-wave PAW DFT in VASP 6.6.1, as the difference of total energies with and without a core hole, corrected on a surface for the hole's periodic images. Each functional takes the same structure, which r²SCAN+rVV10 in our DFT code relaxed, mostly from a learned potential's proposal. Each element's binding energies are tied to one measured line, so the functionals' agreement on their size shows little, and it's their changes between members that test them. The runs have a frozen core, and on our test molecules r²SCAN's 2p shifts of Al, Si, P and S were on average 6 to 7% larger than all-electron PySCF's, by up to 0.6 eV, and some metals' were off by as large a share or more. A small shift whose initial- and final-state parts nearly cancel can be off by a larger one. A member with unlike atoms of an element gives the sort that its note names. Unless the quantity names an element, that atom can be of another element from one member to the next, as the one that binds comes first. Outside metals each face has its own zero, its vacuum level, so a change of binding energy between faces includes that of their potentials, and spectra wouldn't show it as it stands. Members can differ in their site and coverage, and their own records have the known errors."], "members": [{"member": "bare Al(111)", "note": "2p3/2 of Cl, bonded to Al of the surface; its sort is unchecked against measurements", "r²SCAN": 198.15, "RPBE": 198.18, "PBEsol": 198.25}, {"member": "bare Co(0001)", "note": "2p3/2 of Cl, bonded to 3 Co of the surface; its sort is unchecked against measurements", "r²SCAN": 198.61, "RPBE": 198.65, "PBEsol": 198.67}, {"member": "bare Cu(111)", "note": "2p3/2 of Cl, bonded to 3 Cu of the surface; its sort is unchecked against measurements", "r²SCAN": 198.22, "RPBE": 198.29, "PBEsol": 198.3}, {"member": "bare Mo(110)", "note": "2p3/2 of Cl, bonded to 3 Mo of the surface; its sort is unchecked against measurements", "r²SCAN": 199.4, "RPBE": 199.44, "PBEsol": 199.49}, {"member": "bare Ru(0001)", "note": "2p3/2 of Cl, bonded to 3 Ru of the surface; its sort is unchecked against measurements", "r²SCAN": 198.79, "RPBE": 198.87, "PBEsol": 198.92}, {"member": "bare Rh(111)", "note": "2p3/2 of Cl, bonded to 3 Rh of the surface; its sort is unchecked against measurements", "r²SCAN": 198.6, "RPBE": 198.68, "PBEsol": 198.73}, {"member": "bare Pd(111)", "note": "2p3/2 of Cl in Cl3Si, bonded to Si, and to Pd of the surface; its sort is unchecked against measurements", "r²SCAN": 198.19, "RPBE": 198.23, "PBEsol": 198.22}, {"member": "bare Ta(110)", "note": "2p3/2 of Cl, bonded to 3 Ta of the surface; its sort is unchecked against measurements", "r²SCAN": 199.63, "RPBE": 199.66, "PBEsol": 199.68}, {"member": "bare W(110)", "note": "2p3/2 of Cl, bonded to 3 W of the surface; its sort is unchecked against measurements", "r²SCAN": 199.6, "RPBE": 199.66, "PBEsol": 199.69}, {"member": "bare Ir(111)", "note": "2p3/2 of Cl, bonded to 3 Ir of the surface; its sort is unchecked against measurements", "r²SCAN": 198.77, "RPBE": 198.86, "PBEsol": 198.91}, {"member": "bare Pt(111)", "note": "2p3/2 of Cl in Cl3Si, bonded to Si, and to Pt of the surface; its sort is unchecked against measurements", "r²SCAN": 198.65, "RPBE": 198.69, "PBEsol": 198.66}], "agreement": {"margin": 0.1, "all methods": {"on_each_member's_sign": {"agree": 11, "disagree": 0}, "on_each_pair's_order": {"agree": 47, "disagree": 0, "too_close_to_tell": 8}}, "RPBE against r²SCAN": {"on_each_member's_sign": {"agree": 11, "disagree": 0}, "on_each_pair's_order": {"agree": 47, "disagree": 0, "too_close_to_tell": 8}, "mean_difference": 0.0545, "mean_absolute_difference_as_percent_of_the_mean_size": 0.0, "mean_absolute_difference_in_changes_between_members_as_percent_of_their_mean_size": 4.1}, "PBEsol against r²SCAN": {"on_each_member's_sign": {"agree": 11, "disagree": 0}, "on_each_pair's_order": {"agree": 47, "disagree": 0, "too_close_to_tell": 8}, "mean_difference": 0.0827, "mean_absolute_difference_as_percent_of_the_mean_size": 0.0, "mean_absolute_difference_in_changes_between_members_as_percent_of_their_mean_size": 8.1}}}, {"quantity": "shift from free SiHCl3's Cl bonded to Si, in eV", "methods_and_checks": ["Plane-wave PAW DFT in VASP 6.6.1, as the difference of total energies with and without a core hole, corrected on a surface for the hole's periodic images. Each functional takes the same structure, which r²SCAN+rVV10 in our DFT code relaxed, mostly from a learned potential's proposal. Each element's binding energies are tied to one measured line, so the functionals' agreement on their size shows little, and it's their changes between members that test them. The runs have a frozen core, and on our test molecules r²SCAN's 2p shifts of Al, Si, P and S were on average 6 to 7% larger than all-electron PySCF's, by up to 0.6 eV, and some metals' were off by as large a share or more. A small shift whose initial- and final-state parts nearly cancel can be off by a larger one. A member with unlike atoms of an element gives the sort that its note names. Unless the quantity names an element, that atom can be of another element from one member to the next, as the one that binds comes first. Outside metals each face has its own zero, its vacuum level, so a change of binding energy between faces includes that of their potentials, and spectra wouldn't show it as it stands. Members can differ in their site and coverage, and their own records have the known errors."], "members": [{"member": "bare Al(111)", "note": "2p3/2 of Cl, bonded to Al of the surface; counted from free SiHCl3's Cl bonded to Si; its sort is unchecked against measurements", "r²SCAN": -4.38, "RPBE": -4.37, "PBEsol": -4.24}, {"member": "bare Co(0001)", "note": "2p3/2 of Cl, bonded to 3 Co of the surface; counted from free SiHCl3's Cl bonded to Si; its sort is unchecked against measurements", "r²SCAN": -2.97, "RPBE": -3.08, "PBEsol": -2.81}, {"member": "bare Cu(111)", "note": "2p3/2 of Cl, bonded to 3 Cu of the surface; counted from free SiHCl3's Cl bonded to Si; its sort is unchecked against measurements", "r²SCAN": -3.53, "RPBE": -3.61, "PBEsol": -3.37}, {"member": "bare Mo(110)", "note": "2p3/2 of Cl, bonded to 3 Mo of the surface; counted from free SiHCl3's Cl bonded to Si; its sort is unchecked against measurements", "r²SCAN": -2.57, "RPBE": -2.62, "PBEsol": -2.36}, {"member": "bare Ru(0001)", "note": "2p3/2 of Cl, bonded to 3 Ru of the surface; counted from free SiHCl3's Cl bonded to Si; its sort is unchecked against measurements", "r²SCAN": -2.77, "RPBE": -2.78, "PBEsol": -2.5}, {"member": "bare Rh(111)", "note": "2p3/2 of Cl, bonded to 3 Rh of the surface; counted from free SiHCl3's Cl bonded to Si; its sort is unchecked against measurements", "r²SCAN": -2.87, "RPBE": -2.86, "PBEsol": -2.57}, {"member": "bare Pd(111)", "note": "2p3/2 of Cl in Cl3Si, bonded to Si, and to Pd of the surface; counted from free SiHCl3's Cl bonded to Si; its sort is unchecked against measurements", "r²SCAN": -3.13, "RPBE": -3.2, "PBEsol": -2.97}, {"member": "bare Ta(110)", "note": "2p3/2 of Cl, bonded to 3 Ta of the surface; counted from free SiHCl3's Cl bonded to Si; its sort is unchecked against measurements", "r²SCAN": -2.08, "RPBE": -2.19, "PBEsol": -2.02}, {"member": "bare W(110)", "note": "2p3/2 of Cl, bonded to 3 W of the surface; counted from free SiHCl3's Cl bonded to Si; its sort is unchecked against measurements", "r²SCAN": -2.09, "RPBE": -2.17, "PBEsol": -1.98}, {"member": "bare Ir(111)", "note": "2p3/2 of Cl, bonded to 3 Ir of the surface; counted from free SiHCl3's Cl bonded to Si; its sort is unchecked against measurements", "r²SCAN": -2.27, "RPBE": -2.3, "PBEsol": -2.04}, {"member": "bare Pt(111)", "note": "2p3/2 of Cl in Cl3Si, bonded to Si, and to Pt of the surface; counted from free SiHCl3's Cl bonded to Si; its sort is unchecked against measurements", "r²SCAN": -2.16, "RPBE": -2.29, "PBEsol": -2.09}], "agreement": {"margin": 0.1, "all methods": {"on_each_member's_sign": {"agree": 11, "disagree": 0}, "on_each_pair's_order": {"agree": 47, "disagree": 0, "too_close_to_tell": 8}}, "RPBE against r²SCAN": {"on_each_member's_sign": {"agree": 11, "disagree": 0}, "on_each_pair's_order": {"agree": 49, "disagree": 0, "too_close_to_tell": 6}, "mean_difference": -0.0591, "mean_absolute_difference_as_percent_of_the_mean_size": 2.2, "mean_absolute_difference_in_changes_between_members_as_percent_of_their_mean_size": 7.4}, "PBEsol against r²SCAN": {"on_each_member's_sign": {"agree": 11, "disagree": 0}, "on_each_pair's_order": {"agree": 47, "disagree": 0, "too_close_to_tell": 8}, "mean_difference": 0.17, "mean_absolute_difference_as_percent_of_the_mean_size": 6.1, "mean_absolute_difference_in_changes_between_members_as_percent_of_their_mean_size": 11.4}}}, {"quantity": "shift from the substrate's own line, of a surface atom that the species has changed, in eV", "methods_and_checks": ["Plane-wave PAW DFT in VASP 6.6.1, as the difference of total energies with and without a core hole, corrected on a surface for the hole's periodic images. Each functional takes the same structure, which r²SCAN+rVV10 in our DFT code relaxed, mostly from a learned potential's proposal. Each element's binding energies are tied to one measured line, so the functionals' agreement on their size shows little, and it's their changes between members that test them. The runs have a frozen core, and on our test molecules r²SCAN's 2p shifts of Al, Si, P and S were on average 6 to 7% larger than all-electron PySCF's, by up to 0.6 eV, and some metals' were off by as large a share or more. A small shift whose initial- and final-state parts nearly cancel can be off by a larger one. A member with unlike atoms of an element gives the sort that its note names. Unless the quantity names an element, that atom can be of another element from one member to the next, as the one that binds comes first. Outside metals each face has its own zero, its vacuum level, so a change of binding energy between faces includes that of their potentials, and spectra wouldn't show it as it stands. Members can differ in their site and coverage, and their own records have the known errors."], "members": [{"member": "bare Al(111)", "note": "2p3/2 of surface Al bonded to 6 Al, and to Cl of the species; its sort is unchecked against measurements", "r²SCAN": 0.38, "RPBE": 0.4, "PBEsol": 0.39}, {"member": "bare Co(0001)", "note": "2p3/2 of surface Co bonded to H and 9 Co, and to Si of the species; its own record has a doubt; its sort is unchecked against measurements", "r²SCAN": -0.06, "RPBE": -0.05, "PBEsol": -0.08}, {"member": "bare Cu(111)", "note": "2p3/2 of surface Cu bonded to 9 Cu, and to Si of the species; the mean of 1 at -0.19 and 1 at 0.31 in r²SCAN; its sort is unchecked against measurements", "r²SCAN": 0.06, "RPBE": 0.05, "PBEsol": 0.05}, {"member": "bare Mo(110)", "note": "3d5/2 of surface Mo bonded to 10 Mo, and to Si and Cl of the species; its sort is unchecked against measurements", "r²SCAN": -0.1, "RPBE": -0.12, "PBEsol": -0.13}, {"member": "bare Ru(0001)", "note": "3d5/2 of surface Ru bonded to H and 9 Ru, and to Si of the species; its sort is unchecked against measurements", "r²SCAN": -0.35, "RPBE": -0.34, "PBEsol": -0.36}, {"member": "bare Rh(111)", "note": "3d5/2 of surface Rh bonded to H and 9 Rh, and to Si of the species; its sort is unchecked against measurements", "r²SCAN": -0.09, "RPBE": -0.12, "PBEsol": -0.17}, {"member": "bare Pd(111)", "note": "3d5/2 of surface Pd bonded to 9 Pd, and to Si of the species; its sort is unchecked against measurements", "r²SCAN": 0.35, "RPBE": 0.29, "PBEsol": 0.26}, {"member": "bare Ta(110)", "note": "4f7/2 of surface Ta bonded to H and 10 Ta, and to Si of the species; its sort is unchecked against measurements", "r²SCAN": 0.25, "RPBE": 0.22, "PBEsol": 0.21}, {"member": "bare W(110)", "note": "4f7/2 of surface W bonded to H and 10 W, and to Si of the species; its sort is unchecked against measurements", "r²SCAN": -0.39, "RPBE": -0.37, "PBEsol": -0.37}, {"member": "bare Ir(111)", "note": "4f7/2 of surface Ir bonded to 9 Ir, and to Si of the species; its sort is unchecked against measurements", "r²SCAN": -0.31, "RPBE": -0.32, "PBEsol": -0.33}, {"member": "bare Pt(111)", "note": "4f7/2 of surface Pt bonded to 9 Pt, and to Si of the species; its sort is unchecked against measurements", "r²SCAN": 0.71, "RPBE": 0.61, "PBEsol": 0.56}], "agreement": {"margin": 0.1, "all methods": {"on_each_member's_sign": {"agree": 7, "disagree": 0, "too_close_to_tell": 4}, "on_each_pair's_order": {"agree": 46, "disagree": 0, "too_close_to_tell": 9}}, "RPBE against r²SCAN": {"on_each_member's_sign": {"agree": 7, "disagree": 0, "too_close_to_tell": 4}, "on_each_pair's_order": {"agree": 46, "disagree": 0, "too_close_to_tell": 9}, "mean_difference": -0.0182, "mean_absolute_difference_as_percent_of_the_mean_size": 10.5, "mean_absolute_difference_in_changes_between_members_as_percent_of_their_mean_size": 10.0}, "PBEsol against r²SCAN": {"on_each_member's_sign": {"agree": 7, "disagree": 0, "too_close_to_tell": 4}, "on_each_pair's_order": {"agree": 47, "disagree": 0, "too_close_to_tell": 8}, "mean_difference": -0.0382, "mean_absolute_difference_as_percent_of_the_mean_size": 15.7, "mean_absolute_difference_in_changes_between_members_as_percent_of_their_mean_size": 13.6}}}]}